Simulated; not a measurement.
{"formula": "BaIn2O4", "space_group": "P2_1/c", "property": "relaxed structure and ground state", "method": {"name": "vdW-DF2", "program": "VASP 6.6.1", "in_general": "The crystal is relaxed with density functional theory in VASP, a plane-wave PAW code, using vdW-DF2, a nonlocal van der Waals functional, with spin. DFT starts from a learned potential's guess (PET-MAD or PET-OMat) where that lies near the starting structure, and from the starting structure too where the guess goes far. A few collinear magnetic orders are tried wherever a moment survives, and the relaxation keeps the starting symmetry unless such an order lowers it. All this is at 0 K, for perfectly ordered crystals, without zero-point energy, spin–orbit coupling or a Hubbard U. VASP gives the energies, forces and stresses, and our own optimiser moves the atoms and the cell, with the stress corrected for the finite cutoff."}, "values": {"volume_Å3_per_atom": 16.2, "density_g_per_cm3": 6.31, "formation_energy_eV_per_atom": -2.077, "band_gap_eV": 1.0, "least_direct_gap_eV": 1.0, "magnetic_order": "none"}, "structure": {"cell": {"a": 10.719, "b": 6.027, "c": 14.935, "beta": 109.93}, "sites": [["Ba", "4e", 0.0802, 0.2452, 0.4397], ["Ba", "4e", 0.2477, 0.7413, 0.3104], ["In", "4e", 0.0802, 0.2428, 0.1864], ["In", "4e", 0.2722, 0.7513, 0.5712], ["In", "4e", 0.3795, 0.2492, 0.6945], ["In", "4e", 0.442, 0.2463, 0.4486], ["O", "4e", 0.0082, 0.026, 0.2714], ["O", "4e", 0.0916, 0.6893, 0.4468], ["O", "4e", 0.1872, 0.0487, 0.6129], ["O", "4e", 0.2161, 0.5123, 0.658], ["O", "4e", 0.2842, 0.1997, 0.8192], ["O", "4e", 0.3682, 0.5826, 0.9804], ["O", "4e", 0.4176, 0.0533, 0.0656], ["O", "4e", 0.4581, 0.5932, 0.1936]], "relaxed_in": "vdW-DF2", "starting_structure": "a calculated one from the Materials Project", "before_relaxation": {"space_group": "P2_1/c", "cell": {"a": 10.577, "b": 5.93, "c": 14.674, "beta": 109.97}, "sites": [["Ba", "4e", 0.0797, 0.2437, 0.4388], ["Ba", "4e", 0.2447, 0.7424, 0.3093], ["In", "4e", 0.0822, 0.2426, 0.1863], ["In", "4e", 0.2733, 0.7492, 0.5704], ["In", "4e", 0.3788, 0.2457, 0.6939], ["In", "4e", 0.4443, 0.2461, 0.4468], ["O", "4e", 0.0093, 0.0172, 0.2682], ["O", "4e", 0.0907, 0.6934, 0.4469], ["O", "4e", 0.1883, 0.0432, 0.6146], ["O", "4e", 0.2167, 0.5073, 0.6556], ["O", "4e", 0.2835, 0.2016, 0.8177], ["O", "4e", 0.3674, 0.5788, 0.9798], ["O", "4e", 0.4186, 0.0523, 0.0652], ["O", "4e", 0.4602, 0.5962, 0.1917]]}}, "notes_on_the_results": {"notes": ["Relaxed BaIn₂O₄: space group P2_1/c, 56 atoms in the primitive cell, 16.20 Å³ per atom, 6.31 g/cm³", "Neighbours: Ba1 has 11 O at 2.68 to 3.54 Å [1 more O at 3.67 Å]. Ba2 has 9 O at 2.64 to 3.41 Å [1 more O at 3.61 Å]. In1 has 6 O at 2.14 to 2.42 Å [InO₆ octahedron, uneven bonds, angles 78 to 97°]. In2 has 6 O at 2.16 to 2.43 Å [InO₆ octahedron, uneven bonds, angles 77 to 103°]. In3 has 6 O at 2.18 to 2.43 Å [InO₆ octahedron, uneven bonds, angles 77 to 107°]. In4 has 6 O (5 at 2.12 to 2.44 and 1 at 2.84 Å). O1 has 2 In at 2.14 and 2.15 Å (161° apart) and 4 Ba (3 at 2.71 to 2.98 and 1 at 3.42 Å). O2 has 2 In at 2.21 and 2.23 Å (161° apart) and 4 Ba at 2.68 to 3.35 Å. O3 has 3 In (1 at 2.20, 1 at 2.23 and 1 at 2.34 Å) and 3 Ba (1 at 2.72, 1 at 3.23 and 1 at 3.30 Å). O4 and O6 have 3 In at 2.16 to 2.29 Å and 2 Ba (1 at 2.64 to 2.65 and 1 at 3.35 to 3.54 Å). O5 has 3 In (1 at 2.12, 1 at 2.42 and 1 at 2.43 Å) and 2 Ba at 2.68 and 3.29 Å. O7 has 4 In at 2.21 to 2.44 Å. O8 has 4 In (3 at 2.18 to 2.39 and 1 at 2.84 Å) and 1 Ba at 3.41 Å. The shortest In–In distance is 3.17 Å and Ba–In 3.53 Å.", "Formation energy: −2.077 eV per atom, from bcc Ba (space group Im-3m), tetragonal In (space group I4/mmm) and O₂ molecules.", "Magnetism: no moments survive from a start with parallel spins.", "Band gap (vdW-DF2): 1.00 eV, direct, at Γ."]}, "run_times": {"this_calculation": ["The learned potential PET-MAD, first guess at the structure, which DFT may not use (56 atoms): 16 s on 4 vCPUs (Intel Xeon).", "VASP, vdW-DF2 single point, 2 runs (56 atoms): 12 min (9 k-points, spin-polarised, light settings) and 28 min (30 k-points) on 32 vCPUs.", "The learned potential PET-OMat, finite-difference Hessian to precondition DFT's relaxation (56 atoms): 16 s on 4 vCPUs (AMD EPYC).", "VASP, vdW-DF2 relaxation (56 atoms, 12 k-points, 4 steps): 44 min on 32 vCPUs (Intel Xeon).", "VASP, vdW-DF2 single point with band energies (56 atoms, 12 k-points, bands at 78 k-points): 2.0 h on 32 vCPUs (Intel Xeon).", "Together these used 110 vCPU-hours."]}}